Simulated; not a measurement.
{"formula": "RbCdI3·H2O", "space_group": "Cc", "property": "relaxed structure and formation energy", "method": {"name": "r²SCAN+rVV10", "program": "dft", "known_error": "On compounds with a large volume per atom in our tests, it missed measured formation enthalpies by 0.06 eV per atom and volumes by 1.7% on average. Its competing phases and elements may have used one too. Put on one zero, their energies agreed within 0.13 meV per atom in nine of ten, but about one magnetic run in fifty ended in another state."}, "notes": ["The values with spin–orbit coupling rest on a further run, with no atom moved. All the others leave it out.", "The hull is built from a list of measured and predicted phases of these elements, in the same method. Most of those were relaxed by a learned potential and then loosely by DFT, which in a few left the potential's cell as it was.", "The formation energy leaves out zero-point energy, which matters with so much hydrogen.", "A label such as H1 counts that element's sites, in the structure's order.", "Our list of phases has no other structure of this formula, so none was compared.", "The gap in r²SCAN+rVV10 is typically 20 to 30% too narrow, by our tests.", "With spin–orbit coupling a gap in r²SCAN+rVV10 is usually too narrow, so it needn't be nearer the real one than the gap without."], "structure": {"cell": {"a": 10.928, "b": 9.801, "c": 8.781, "beta": 90.88}, "sites": [["Rb", "4a", 0, 0.1122, 0], ["Cd", "4a", 0.1093, 0.4669, 0.6716], ["O", "4a", 0.4981, 0.3578, 0.8247], ["H", "4a", 0.0659, 0.19, 0.3733], ["H", "4a", 0.4268, 0.3063, 0.8549], ["I", "4a", 0.1973, 0.2038, 0.6634], ["I", "4a", 0.2824, 0.3287, 0.1626], ["I", "4a", 0.4471, 0.0077, 0.4187]], "relaxed_in": "r²SCAN+rVV10", "before_relaxation": {"source": "a calculated one from the Materials Project", "space_group": "Cc", "cell": {"a": 11.095, "b": 10.243, "c": 8.987, "beta": 90.5}, "sites": [["Rb", "4a", 0, 0.1105, 0], ["Cd", "4a", 0.1027, 0.4662, 0.674], ["O", "4a", 0.494, 0.3624, 0.8257], ["H", "4a", 0.0633, 0.1916, 0.3532], ["H", "4a", 0.4234, 0.3086, 0.852], ["I", "4a", 0.1932, 0.2119, 0.6685], ["I", "4a", 0.2759, 0.3356, 0.1682], ["I", "4a", 0.4415, 0.0071, 0.4227]]}}, "values": {"formation_energy_eV_per_atom": -1.095, "energy_above_hull_meV_per_atom": 11, "cohesive_energy_eV_per_atom": 2.85, "band_gap_eV": 3.08, "gap_is_direct": true, "least_direct_gap_eV": 3.08, "density_g_per_cm3": 4.21, "volume_Å3_per_atom": 29.39, "magnetic_order": "none", "formation_energy_with_spin_orbit_eV_per_atom": -1.086, "band_gap_with_spin_orbit_eV": 2.78, "least_direct_gap_with_spin_orbit_eV": 2.78, "dimensions_of_bonding": 3, "is_polar": true, "nearest_neighbours_Å": {"O–H": 0.97, "Cd–I": 2.75, "Rb–O": 2.87}, "neighbours": {"Rb": "2 O at 2.87 and 2.93 Å (128° apart) and 7 I at 3.79 to 4.05 Å", "Cd": "4 I at 2.75 to 2.85 Å [CdI₄ tetrahedron, angles 101 to 116°]", "O": "2 H at 0.97 Å (104° apart) and 2 Rb at 2.87 and 2.93 Å (Rb–O–Rb 116°)", "H1": "1 O at 0.97 Å, facing 1 I at 2.91 Å (O–H···I 140°)", "H2": "1 O at 0.97 Å, facing 1 I at 3.14 Å (O–H···I 120°)", "I1 and I2": "1 Cd at 2.75 to 2.76 Å and 3 Rb at 3.79 to 4.05 Å", "I3": "2 Cd at 2.83 and 2.85 Å (103° apart) and 1 Rb at 3.84 Å"}, "lowest_mixture_of_other_formulas": [{"formula": "RbCdI3", "space_group": "Pnma", "share_of_atoms": 0.625, "formation_energy_eV_per_atom": -1.129, "structure_is_by_analogy": true}, {"formula": "H2O", "space_group": "R-3", "share_of_atoms": 0.375, "formation_energy_eV_per_atom": -1.067, "structure_is_from": "the Materials Project"}], "energy_above_that_mixture_meV_per_atom": 11}, "measured": ["Measured: density 3.9 g/cm³ (single crystal, measured density)."], "notes_on_the_results": {"notes": ["DFT reaches this structure both by itself and after a learned potential has taken the relaxation's first steps. No distortion of lower symmetry was looked for, except any that an order of spins or orbitals brings, so the crystal may be unstable against one.", "Through its 4 I, Cd shares corners with 2 Cd (Cd–I–Cd 103°). That count leaves out Rb and O.", "The formation energy is relative to bcc Rb, hcp Cd, O₂ molecules, H₂ molecules and solid I₂.", "No moments survive from a start with parallel spins.", "The band gap is direct, at Γ."]}, "run_times": {"relaxation_and_ground_state": ["r²SCAN+rVV10 single point, 3 runs (16 atoms): from 12 s (24 k-points, spin-polarised) to 19 s (100 k-points) on 16 vCPUs (AMD EPYC), summing to 45 s.", "r²SCAN+rVV10 single point (16 atoms, 18 k-points): 28 s on 4 vCPUs (AMD EPYC).", "r²SCAN+rVV10 relaxation, 2 runs (16 atoms): 19 s (18 k-points, 8 steps) and 21 s (24 k-points, 7 steps) on 16 vCPUs (AMD EPYC).", "r²SCAN+rVV10 single point with band energies, 2 runs (16 atoms, 24 k-points): 12 s (bands at 13 k-points) and 17 s (bands at 42 k-points) on 16 vCPUs (AMD EPYC).", "r²SCAN+rVV10+SOC single point with band energies, 2 runs (16 atoms, 18 k-points): 30 s (bands at 9 k-points) and 34 s (with a search for the band edges over many further k-points) on 16 vCPUs (AMD EPYC).", "Together these used 49 vCPU-minutes."]}}